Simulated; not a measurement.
{"formula": "CaTiWO6", "space_group": "P-31c", "property": "relaxed structure and formation energy", "method": {"name": "r²SCAN", "program": "dft", "known_error": "On oxides and halides in our tests, it missed measured formation enthalpies by 0.07 eV per atom and volumes by 1% on average. Its competing phases and elements may have used one too. Put on one zero, their energies agreed within 0.13 meV per atom in nine of ten, but about one magnetic run in fifty ended in another state."}, "notes": ["A learned potential took the relaxation's first steps, and DFT finished it. No distortion of lower symmetry was looked for, except any that an order of spins or orbitals brings, so the crystal may be unstable against one.", "The values with spin–orbit coupling rest on a further run, with no atom moved. All the others leave it out.", "The hull is built from a list of measured and predicted phases of these elements, in the same method. Most of those were relaxed by a learned potential and then loosely by DFT, which in a few left the potential's cell as it was.", "In our tests the cohesive energies of 22 transition metals missed by 0.4 eV per atom on average, and a compound carries its elements' errors in proportion.", "The formation energy is relative to fcc Ca, ω-Ti (lower in r²SCAN than its usual form), bcc W and O₂ molecules.", "Our list of phases has no other structure of this formula, so none was compared.", "In a wide-gap oxide of Ti, V, Nb, Ta, Mo or W, the gap in r²SCAN is typically 0 to 15% below the measured edge of absorption, by our tests."], "values": {"formation_energy_eV_per_atom": -2.974, "energy_above_hull_meV_per_atom": 52, "cohesive_energy_eV_per_atom": 6.5, "band_gap_eV": 3.77, "gap_is_direct": false, "least_direct_gap_eV": 3.79, "density_g_per_cm3": 5.38, "volume_Å3_per_atom": 12.62, "magnetic_order": "none", "formation_energy_with_spin_orbit_eV_per_atom": -2.968, "band_gap_with_spin_orbit_eV": 3.68, "least_direct_gap_with_spin_orbit_eV": 3.71, "dimensions_of_bonding": 3, "is_polar": false, "nearest_neighbours_Å": {"W–O": 1.92, "Ti–O": 1.96, "Ca–O": 2.39}, "neighbours": {"Ca": "6 O at 2.39 Å [CaO₆ octahedron]", "Ti": "6 O at 1.96 Å [TiO₆ octahedron, angles 79 to 95°]", "W": "6 O at 1.92 Å [WO₆ octahedron, angles 81 to 95°]", "O": "1 W at 1.92 Å, 1 Ti at 1.96 Å (W–O–Ti 100°) and 1 Ca at 2.39 Å"}, "shortest_distances_of_other_pairs_Å": {"Ti–W": 2.96, "Ca–Ti": 3.87, "Ca–W": 3.87}, "lowest_mixture_of_other_formulas": [{"formula": "CaWO4", "space_group": "I4_1/a", "share_of_atoms": 0.667, "formation_energy_eV_per_atom": -2.876, "structure_is_from": "the Materials Project"}, {"formula": "TiO2", "space_group": "I4_1/amd", "share_of_atoms": 0.333, "formation_energy_eV_per_atom": -3.326, "structure_is_from": "the Materials Project"}], "energy_above_that_mixture_meV_per_atom": 52}, "structure": {"cell": {"a": 5.125, "c": 9.985}, "sites": [["Ca", "2b", 0, 0, 0], ["Ti", "2c", "1/3", "2/3", 0.25], ["W", "2d", "2/3", "1/3", 0.25], ["O", "12i", 0.0057, 0.3752, 0.6435]], "relaxed_in": "r²SCAN", "before_relaxation": {"source": "a calculated one from the Alexandria database", "space_group": "P-31c", "cell": {"a": 5.195, "c": 10.13}, "sites": [["Ca", "2b", 0, 0, 0], ["Ti", "2c", "1/3", "2/3", 0.25], ["W", "2d", "2/3", "1/3", 0.25], ["O", "12i", 0.0037, 0.3726, 0.6437]]}}, "notes_on_the_results": {"notes": ["Through its 6 O, Ca shares corners with 6 Ti and 6 W. Through its 6 O, Ti shares edges with 3 W, and corners with 6 Ca. Through its 6 O, W shares edges with 3 Ti, and corners with 6 Ca.", "The TiO₂ in the mixture lies 14 meV per atom below its usual form, which is in space group P4_2/mnm (COD 9001681).", "No moments survive from a start with parallel spins.", "The band gap is indirect, from a point near k = (0.38, 0, 0) to M. At their nearest, the two edges' k-points lie 0.18 Å⁻¹ apart. The least direct gap lies at M. Here k is in the reciprocal axes of the conventional cell."]}, "run_times": {"relaxation_and_ground_state": ["The learned potential PET-MAD, first guess at the structure, which DFT may not use (18 atoms): 13 s on 4 vCPUs (AMD EPYC).", "r²SCAN single point, 3 runs (18 atoms): from 7 s (32 k-points) to 14 s (256 k-points) on 4 vCPUs (AMD EPYC), summing to 34 s.", "r²SCAN relaxation (18 atoms, 48 k-points, 5 steps): 13 s on 4 vCPUs (AMD EPYC).", "r²SCAN single point with band energies (18 atoms, 48 k-points, bands at 51 k-points): 10 s on 16 vCPUs (AMD EPYC).", "r²SCAN single point with band energies (18 atoms, 48 k-points, bands at 18 k-points): 11 s on 4 vCPUs (AMD EPYC).", "r²SCAN+SOC single point with band energies (18 atoms, 32 k-points, bands at 10 k-points): 10 s on 16 vCPUs (AMD EPYC).", "Together these used 10 vCPU-minutes."]}}